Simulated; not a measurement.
{"formula": "Zr4Ir3Pd", "space_group": "Pm", "property": "electric field gradients and quadrupole couplings", "method": {"name": "r²SCAN", "program": "our DFT code", "known_error": "These runs use's own PAW data, which differ from the ground state's."}, "notes": ["The gradients are for atoms at rest. Vzz is the tensor's principal value of largest size. A coupling is the size of eQVzz/h, for the isotope's tabulated quadrupole moment Q (Stone, IAEA, INDC(NDS)-0833, 2021). A site's number counts its element's sites in the structure's order.", "Spin–orbit coupling is left out, which can move the gradients at and beside Ir. In our tests it moved some heavy elements' by next to nothing, and Bi's in Bi₂Se₃ by over half."], "caution": "Some of these results are doubtful; see the notes after them.", "structure": {"cell": {"a": 5.405, "b": 4.419, "c": 6.205, "beta": 90.14}, "sites": [["Zr", "1a", 0, 0, 0], ["Zr", "1a", 0.2239, 0, 0.4822], ["Zr", "1b", 0.5059, 0.5, 0.8442], ["Zr", "1b", 0.7177, 0.5, 0.3403], ["Ir", "1a", 0.5322, 0, 0.1153], ["Ir", "1a", 0.6961, 0, 0.6251], ["Ir", "1b", 0.1936, 0.5, 0.2114], ["Pd", "1b", 0.0242, 0.5, 0.7118]], "relaxed_in": "r²SCAN", "starting_structure": "a guess, made by putting other elements into another crystal's structure, and relaxing or resizing it with learned potentials"}, "values": {"sites": {"Zr1": {"Vzz_1e21_V_per_m2": 7.5, "asymmetry": 0.76, "isotope": "91Zr", "quadrupole_coupling_size_MHz": 31.9, "highest_NQR_line_MHz": 8.78}, "Zr2": {"Vzz_1e21_V_per_m2": 6.1, "asymmetry": 0.72, "isotope": "91Zr", "quadrupole_coupling_size_MHz": 26.0, "highest_NQR_line_MHz": 7.18}, "Zr3": {"Vzz_1e21_V_per_m2": 8.9, "asymmetry": 0.06, "isotope": "91Zr", "quadrupole_coupling_size_MHz": 37.9, "highest_NQR_line_MHz": 11.4}, "Zr4": {"Vzz_1e21_V_per_m2": 4.85, "asymmetry": 0.06, "isotope": "91Zr", "quadrupole_coupling_size_MHz": 20.7, "highest_NQR_line_MHz": 6.19}, "Ir1": {"Vzz_1e21_V_per_m2": 14.9, "asymmetry": 0.19, "Vzz_axis": "at 83° to its shortest bond (to Zr)", "isotope": "191Ir", "quadrupole_coupling_size_MHz": 295, "highest_NQR_line_MHz": 148}, "Ir2": {"Vzz_1e21_V_per_m2": 11.5, "asymmetry": 0.89, "Vzz_axis": "at 77° to its shortest bond (to Zr)", "isotope": "191Ir", "quadrupole_coupling_size_MHz": 228, "highest_NQR_line_MHz": 128}, "Ir3": {"Vzz_1e21_V_per_m2": 21.1, "asymmetry": 0.15, "Vzz_axis": "at 89° to its shortest bond (to Zr)", "isotope": "191Ir", "quadrupole_coupling_size_MHz": 415, "highest_NQR_line_MHz": 209}, "Pd": {"Vzz_1e21_V_per_m2": -4.35, "asymmetry": 0.57, "isotope": "105Pd", "quadrupole_coupling_size_MHz": 69.5, "highest_NQR_line_MHz": 19.7}}}, "ground_state": {"method": "r²SCAN", "program": "our DFT code", "energy_above_hull_meV_per_atom": 4, "magnetic_order": "none"}, "notes_on_the_results": {"notes": ["By Löwdin's projections in our DFT code, Ir1's d orbitals hold 8.03 electrons, and dxy + dx²−y² − (dxz + dyz)/2 − dz² is −0.04, with z along the axis of Vzz; Ir2's d orbitals hold 8.08 electrons, and dxy + dx²−y² − (dxz + dyz)/2 − dz² is +0.01, with z along the axis of Vzz; Ir3's d orbitals hold 8.05 electrons, and dxy + dx²−y² − (dxz + dyz)/2 − dz² is −0.04, with z along the axis of Vzz. These counts move charge from anions to cations, so they compare only between sites with like neighbours, and to about 0.03 electron. A positive imbalance makes Vzz more positive, but uneven p orbitals, which aren't counted, often outweigh it.", "The gradient at Pd is what is left of large parts that cancel. In our repeats of gradients over 0.3 × 10²¹ V/m² that passed our other checks, our DFT code's and VASP's sizes differed by over a quarter at 3 of 36 sites of Pd.", "The gradient at Ir1, Ir2 and Ir3 is less sure than the known error says.", "At Zr1, Zr2, Zr3, Zr4 and Pd, a coarser mesh of k-points may change the gradient by up to a quarter, or by 0.04 × 10²¹ V/m² where it is small.", "Where the asymmetry is near 1, Vzz's sign and axis say little."]}, "run_times": {"this_property": ["Our DFT code, r²SCAN single point with electric field gradients (8 atoms, 2,574 k-points): 47 s on 16 vCPUs (Intel Xeon).", "Our DFT code, r²SCAN single point with electric field gradients on a coarser k-mesh as a check (8 atoms, 1,200 k-points): 3.1 min on 4 vCPUs (Intel Xeon).", "Our DFT code, r²SCAN single point (8 atoms, 576 k-points): 24 s on 16 vCPUs (AMD EPYC).", "Together these used 31 vCPU-minutes."]}}